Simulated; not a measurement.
{"formula": "Ba4SrIr", "space_group": "C2/c", "property": "relaxed structure and formation energy", "method": {"name": "r²SCAN", "program": "our DFT code", "known_error": "On alloys and other crystals with few anions or none in our tests, it missed measured formation enthalpies by 0.05 eV per atom and volumes by 1.5% on average. Its competing phases and elements may have used any of our builds. Put on one zero, their energies agreed within 0.13 meV per atom in nine of ten, but about one magnetic run in fifty ended in another state."}, "notes": ["A learned potential took the relaxation's first steps, and DFT finished it. No distortion of lower symmetry was looked for, except any that an order of spins or orbitals brings, so the crystal may be unstable against one.", "The values with spin–orbit coupling rest on a further run, with no atom moved and the spins started along c. All the others leave it out. In our tests on six compounds, our DFT code and VASP differed by 0.01 eV per atom on average in the coupling's effect on the formation energy.", "The hull is built from a list of measured and predicted phases of these elements, in the same method. Most of those were relaxed by a learned potential and then loosely by DFT, which in a few left the potential's cell as it was.", "In our tests the cohesive energies of 22 transition metals missed by 0.4 eV per atom on average, and a compound carries its elements' errors in proportion.", "The states at the Fermi level are averaged over about 0.1 eV.", "A label such as Ba1 counts that element's sites, in the structure's order.", "The formation energy is relative to bcc Ba, fcc Sr (ferromagnetic in r²SCAN, unlike the real metal; the moments lower that metal by about 8 meV per Sr atom) and fcc Ir.", "Our list of phases has no other structure of this formula, so none was compared.", "r²SCAN can give a metal moments that are too large, or that the real one lacks, and can choose the wrong order."], "caution": "Some of these results are doubtful; see the notes after them.", "structure": {"cell": {"a": 20.118, "b": 7.787, "c": 8.498, "beta": 106.56}, "sites": [["Ba", "8f", 0.108, 0.1038, 0.9506], ["Ba", "8f", 0.2016, 0.4306, 0.6612], ["Sr", "4e", 0, 0.4031, 0.25], ["Ir", "4c", 0.25, 0.25, 0]], "relaxed_in": "r²SCAN", "before_relaxation": {"source": "a calculated one from the Alexandria database", "space_group": "C2/c", "cell": {"a": 19.821, "b": 7.763, "c": 8.617, "beta": 106.47}, "sites": [["Ba", "8f", 0.1052, 0.096, 0.9489], ["Ba", "8f", 0.2006, 0.4265, 0.6596], ["Sr", "4e", 0, 0.4102, 0.25], ["Ir", "4c", 0.25, 0.25, 0]]}}, "values": {"formation_energy_eV_per_atom": -0.155, "energy_above_hull_meV_per_atom": 34, "cohesive_energy_eV_per_atom": 3.0, "band_gap_eV": 0.0, "states_at_fermi_level_per_eV_per_atom": 0.87, "unenhanced_sommerfeld_coefficient_mJ_per_K2_per_mol_of_atoms": 2.04, "density_g_per_cm3": 4.32, "volume_Å3_per_atom": 53.17, "magnetic_order": "ferromagnetic", "kind_of_order_is_decided_in_this_method": false, "net_moment_μB_per_formula_unit": 0.61, "formation_energy_with_spin_orbit_eV_per_atom": -0.134, "band_gap_with_spin_orbit_eV": 0.0, "states_at_fermi_level_with_spin_orbit_per_eV_per_atom": 0.87, "dimensions_of_bonding": 3, "is_polar": false, "nearest_neighbours_Å": {"Ba–Ir": 2.99, "Ba–Sr": 4.45}, "neighbours": {"Ba1": "1 Ir at 2.99 Å, 6 Ba at 4.24 to 4.55 Å and 3 Sr (1 at 4.45, 1 at 4.50 and 1 at 4.59 Å)", "Ba2": "2 Ir at 3.10 and 3.13 Å (135° apart), 8 Ba at 4.24 to 4.42 Å and 2 Sr at 4.52 and 4.54 Å", "Sr": "10 Ba at 4.45 to 4.59 Å and 2 Sr at 4.51 Å [anticuboctahedron]", "Ir": "6 Ba (2 at 2.99, 2 at 3.10 and 2 at 3.13 Å) [octahedron]"}, "lowest_mixture_of_other_formulas": [{"formula": "Ba6Ir", "space_group": "Pnma", "share_of_atoms": 0.778, "formation_energy_eV_per_atom": -0.181, "structure_is_from": "Alexandria"}, {"formula": "Sr6Ir", "space_group": "Pnma", "share_of_atoms": 0.156, "formation_energy_eV_per_atom": -0.158, "structure_is_from": "Alexandria"}, {"formula": "SrIr", "space_group": "P6_3/mmc", "share_of_atoms": 0.067, "formation_energy_eV_per_atom": -0.361, "structure_is_by_analogy": true}], "energy_above_that_mixture_meV_per_atom": 34}, "notes_on_the_results": {"notes": ["A rougher run with slight opposed spins ended close enough in energy to parallel spins that those may not be the lowest, so the kind of order isn't decided."]}, "run_times": {"relaxation_and_ground_state": ["The learned potential PET-MAD, first guess at the structure, which DFT may not use (12 atoms): 10 s on 4 vCPUs (AMD EPYC).", "Our DFT code, r²SCAN single point, 2 runs (12 atoms): 22 s (60 k-points, light settings) and 37 s (15 k-points, spin-polarised) on 4 vCPUs (AMD EPYC).", "Our DFT code, r²SCAN single point, 6 runs (spin-polarised, light settings): from 14 s (12 atoms, 64 k-points) to 87 s (24 atoms, 32 k-points) on 16 vCPUs (AMD EPYC), summing to 4.9 min.", "Our DFT code, r²SCAN relaxation, 4 runs (12 atoms): from 21 s (162 k-points, 2 steps) to 95 s (64 k-points, spin-polarised, 7 steps) on 16 vCPUs (AMD EPYC), summing to 3.5 min.", "Our DFT code, r²SCAN single point with band energies (12 atoms, 162 k-points, bands at 134 k-points, spin-polarised): 93 s on 16 vCPUs (AMD EPYC).", "Our DFT code, r²SCAN single point with density of states (12 atoms, 32 k-points, 256-point k-mesh for the density of states, spin-polarised): 28 s on 16 vCPUs (AMD EPYC).", "Our DFT code, r²SCAN+SOC single point with density of states (12 atoms, 32 k-points, 256-point k-mesh for the density of states): 2.8 min on 16 vCPUs (AMD EPYC).", "Together these used 3.6 vCPU-hours."]}}